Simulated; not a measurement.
{"formula": "Na3In3IrO8", "space_group": "R-3m", "property": "Bader charges", "method": {"name": "r²SCAN, with Bader's analysis of the density", "program": "our DFT code", "known_error": "In our tests on over 100 crystals, our DFT code's and VASP's mean charges of an element differed by 0.01 e in the median, and by about 0.3 e at most, in perchlorates, where our DFT code's match a calculation with all the electrons."}, "notes": ["Sites are numbered by element in the order of the structure's list, and are given only where an element's atoms differ by 0.05 e or more.", "A Bader charge is not an oxidation state: in a salt it's usually smaller, and in an alloy it also counts how the atoms share the space.", "Our own script averages the atoms' charges, and gives any maximum of the density on a bond between two like atoms of a non-metal or metalloid to those atoms.", "The values leave out spin–orbit coupling.", "The remaining notes are on the crystal's structure and ground state.", "The magnetic orders were compared without spin–orbit coupling, which is strong on Ir, and can change which is lowest.", "r²SCAN can choose the wrong magnetic order, or give one to a crystal that really has none."], "caution": "The crystal's structure or ground state is in some doubt; see the notes after the results.", "structure": {"cell": {"a": 6.441, "c": 16.219}, "sites": [["Na", "9d", 0.5, 0, 0.5], ["In", "9e", 0.5, 0, 0], ["Ir", "3a", 0, 0, 0], ["O", "6c", 0, 0, 0.2622], ["O", "18h", 0.1548, 0.8452, 0.0661]], "relaxed_in": "r²SCAN", "starting_structure": "a calculated one from the Alexandria database"}, "values": {"mean_charges_e": {"Na": 0.88, "In": 1.88, "Ir": 1.7, "O": -1.25}, "charges_of_unlike_sites_e": {"O1": -1.35, "O2": -1.21}, "mean_basin_volumes_Å3": {"Na": 8.1, "In": 12.3, "Ir": 12.5, "O": 14.9}}, "ground_state": {"method": "r²SCAN", "program": "our DFT code", "energy_above_hull_meV_per_atom": 36, "magnetic_order": "ferromagnetic", "kind_of_order_is_decided_in_this_method": false}, "notes_on_the_results": {"notes": ["The remaining notes are on the crystal's structure and ground state.", "The magnetic order is undecided, since the lowest states are too close to rank with confidence.", "Without a U, the gap in r²SCAN of a compound with moments on an open d shell can be several times too narrow.", "Spin–orbit coupling takes the ground state's largest spin moment from 0.51 to 0.24 μB."]}, "run_times": {"this_property": ["Our DFT code, r²SCAN single point with Bader charges (15 atoms, 6×6×6 k-mesh, spin-polarised): 54 s on 4 vCPUs (Intel Xeon)."]}}